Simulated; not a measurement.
{"material": "amorphous SiO₂/largely crystalline HfO₂ with an oxide layer of 75% Al and 25% Sc", "family": "dipole layers between amorphous silica and largely crystalline hafnia", "design": {"dopant": "Sc", "codopant": "Al", "share": 75}, "added_cations_1e14_per_cm2": {"Al": 5.44, "Sc": 1.81}, "method": "Learned potentials made this structure. NEP89 quenched the two films, and PET-MAD relaxed them, and then, with every mass set to 25 u, melted the middle of the stack at 5000 K, held it at 3200 K for 4.5 ps, cooled it to 1400 K in 9 ps and then to 100 K, and relaxed it. r²SCAN at 500 eV (PAW, Γ point, dipole correction) then relaxed it for up to 12 steps, towards 0.12 eV/Å. Atoms tagged 0 stayed where the potentials put them, and those tagged 2 moved as one body. The undoped stacks' and crystalline oxides' values were calculated beforehand in the DFT code, with the same PAW files. A threshold shift is the vacuum step of a blank, which is the same stack with a layer of HfO₂, less this stack's.", "check_against_measurements": "This method missed its check: for six elements, differences between mean shifts were 0.32 V off, where 0.25 was allowed and predicting no change gives 0.44. That supports a large change's direction, and not its size. The other quantities are unchecked. Measured with Al alone, in other stacks: +40 mV for each 10¹⁴/cm² (Suarez-Segovia et al., IEEE Electron Device Letters), and +0.12 V for 0.56 nm of its oxide (Zheng et al., IEEE Transactions on Electron Devices, 2022). Measured with Sc alone, in other stacks: −0.05 V for a whole film of its oxide, with fixed charge taken out (Adachi et al., ECS Transactions 11(4), 157, 2007).", "limits": "There is no silicon channel, gate metal or fixed charge, and the layer was put at the interface by hand. The potentials have no explicit long-range electrostatics. PET-MAD's energies favour large dipoles more than r²SCAN's do, so it probably exaggerates differences between layers. The slab's free faces can set its gap. The melt's height is fixed by an assumed volume for each oxide, which the added thickness mostly repeats.", "note": "This is one small glass. Its step scatters from glass to glass by 0.6 to 1.2 V, depending on the layer, so only the mean of many is a prediction. A state's shares are as the DFT code divides it among the atoms, and another division would give other shares.", "zero_of_the_shifts": "The blank only adds HfO₂ to HfO₂, which should shift nothing, yet its vacuum step lies 0.26 ± 0.05 V from that of the stack with no layer, for an unknown cause. So the zero of these shifts is unsure by about that much, and those from the blank were mostly more negative than the measured ones.", "threshold_shift_of_all_cells_V": {"mean": 0.098, "standard_error": 0.076, "cells": 128, "mean_from_the_stack_with_no_layer": 0.363}, "r2SCAN": {"vacuum_step_hafnia_less_silica_eV": -0.392, "slab_gap_eV": 4.187, "highest_filled_state_shares": {"O": 0.95, "Si": 0.0, "Hf": 0.05, "Al": 0.0, "Sc": 0.0}, "lowest_empty_state_shares": {"O": 0.4, "Si": 0.01, "Hf": 0.56, "Al": 0.01, "Sc": 0.03}, "threshold_shift_V": -1.216, "largest_force_left_eV_per_angstrom": 0.108, "dopants": {"Al": {"effective_coordination_number": 4.02, "oxygen_bond_angstrom": 1.776, "share_of_its_oxygens_on_Si": 0.43, "share_of_its_oxygens_on_Hf": 0.57}, "Sc": {"effective_coordination_number": 3.91, "oxygen_bond_angstrom": 2.018, "share_of_its_oxygens_on_Si": 0.17, "share_of_its_oxygens_on_Hf": 0.67}}, "Si_O_Si_bridges": 42, "oxygens_on_one_Si": 12, "O_O_bonds": 0}, "structure_from_the_learned_potentials": {"cell_angstrom": [10.5, 10.5, 29.0], "elements": "O O O Si O Si O Si O O O Si Si O Si O Si O O Si O O O Si Si O O O Si Si O Si O Si O Si O Si O Si O O Si O Si O O O O Si O O O O O O O O O O Si O Si O Si O O O O O Si O Hf Hf O Hf O O O O O O Hf O Hf Hf O Hf O Hf O O O O O Hf Hf Hf O O Hf O Hf O O O O Hf Hf O O O Hf O O O Hf O O Hf O O O Hf O O O O O O Hf O Hf O O O Hf O O Hf O O Hf O O O O O O O O O Al O O Al Al Al Al O O Al Sc Sc", "tags": "11101001101000111110100100000011100101010110010010110101001111001000111022211212212212111122111211121212112121212212112221222121211121221212122111111111111111111111", "positions_angstrom": [[2.398, 6.361, 10.286], [5.667, 1.907, 11.823], [4.647, 0.221, 10.079], [3.048, 6.274, 8.725], [5.518, 5.834, 10.205], [3.704, 4.766, 6.26], [3.866, 1.414, 7.77], [5.088, 0.422, 11.621], [0.347, 0.4, 15.64], [5.513, 8.206, 5.645], [8.318, 8.286, 12.163], [8.765, 9.824, 6.578], [5.03, 0.634, 8.587], [2.208, 0.648, 5.821], [3.376, 9.388, 13.366], [6.18, 9.809, 12.137], [5.634, 7.178, 9.264], [10.385, 10.114, 12.946], [8.901, 1.699, 9.912], [8.962, 6.721, 6.769], [5.996, 7.094, 12.509], [8.94, 5.704, 8.049], [10.147, 10.12, 5.733], [2.009, 7.72, 11.133], [7.987, 1.631, 8.564], [7.657, 6.452, 5.798], [0.04, 3.918, 9.206], [5.44, 9.821, 7.695], [5.764, 9.775, 6.088], [8.961, 4.293, 8.845], [3.769, 0.211, 12.506], [6.801, 8.354, 11.731], [0.954, 1.184, 9.725], [3.611, 1.467, 6.17], [2.461, 5.691, 5.657], [5.403, 5.688, 11.811], [8.666, 0.412, 7.767], [1.35, 3.316, 14.255], [1.766, 6.825, 7.904], [0.81, 10.032, 9.444], [6.324, 6.992, 7.842], [8.223, 4.293, 10.3], [6.416, 2.925, 12.835], [6.371, 1.542, 8.637], [6.106, 6.777, 6.237], [1.186, 1.849, 13.626], [8.414, 3.063, 7.915], [5.112, 5.533, 5.834], [1.906, 9.069, 10.224], [1.471, 6.856, 6.294], [6.482, 8.221, 10.145], [1.254, 4.71, 13.251], [4.819, 0.511, 5.493], [6.239, 4.448, 12.345], [8.879, 8.308, 7.174], [8.028, 2.801, 12.672], [3.632, 4.993, 7.88], [3.628, 3.132, 5.847], [9.959, 9.489, 10.124], [0.464, 3.562, 15.547], [0.762, 0.313, 14.059], [3.96, 5.48, 12.428], [1.202, 9.896, 6.24], [1.726, 8.403, 5.76], [8.901, 3.864, 11.762], [1.096, 9.805, 7.844], [4.09, 7.516, 8.923], [7.354, 10.024, 5.761], [9.142, 5.241, 12.505], [10.302, 3.019, 11.541], [10.41, 2.401, 10.045], [10.402, 6.494, 6.027], [4.123, 9.402, 23.073], [9.38, 9.397, 23.085], [5.27, 0.649, 23.507], [2.845, 9.543, 19.359], [9.379, 4.178, 18.756], [0.344, 2.397, 21.688], [4.689, 9.209, 18.681], [5.595, 5.901, 21.688], [5.266, 4.152, 23.502], [6.874, 5.801, 17.93], [4.119, 5.898, 23.072], [8.126, 2.397, 21.502], [5.669, 0.435, 18.27], [1.461, 0.649, 21.97], [6.04, 3.001, 17.15], [2.606, 5.654, 18.918], [8.542, 1.776, 17.387], [8.335, 5.852, 19.349], [0.347, 9.399, 21.69], [8.121, 5.9, 21.501], [3.899, 1.074, 18.974], [4.234, 6.564, 18.433], [1.946, 9.413, 17.549], [1.456, 7.648, 21.966], [4.178, 3.142, 16.195], [2.326, 2.324, 19.182], [7.005, 7.619, 19.826], [2.83, 0.654, 23.446], [0.324, 7.825, 18.104], [0.023, 7.643, 23.5], [8.304, 2.579, 19.386], [5.266, 7.649, 23.504], [9.262, 6.623, 17.546], [6.872, 0.86, 19.791], [8.084, 0.649, 23.464], [5.886, 7.594, 18.082], [4.12, 2.398, 23.075], [9.432, 0.81, 19.497], [2.869, 5.895, 21.483], [3.04, 8.162, 12.32], [1.457, 4.147, 21.968], [2.875, 9.41, 21.485], [4.643, 8.97, 14.278], [5.601, 9.402, 21.693], [7.434, 1.994, 15.69], [1.63, 0.534, 19.946], [2.826, 4.15, 23.441], [9.378, 2.394, 23.085], [0.341, 5.896, 21.685], [6.104, 7.824, 16.071], [8.081, 7.65, 23.458], [6.711, 4.15, 21.984], [0.023, 4.146, 23.502], [5.898, 0.664, 16.304], [2.873, 2.397, 21.484], [0.55, 7.432, 11.98], [2.827, 7.651, 23.436], [9.604, 7.728, 19.711], [8.458, 9.443, 19.429], [1.242, 6.02, 17.538], [9.375, 5.895, 23.084], [3.248, 3.787, 17.875], [8.08, 4.148, 23.458], [8.13, 9.407, 21.502], [9.942, 5.117, 16.347], [0.027, 0.646, 23.505], [1.823, 7.685, 19.636], [6.715, 0.65, 21.987], [1.073, 1.593, 17.747], [5.6, 2.399, 21.694], [6.71, 7.65, 21.985], [2.13, 9.886, 14.282], [3.073, 6.596, 14.775], [10.214, 6.308, 14.857], [5.957, 2.671, 14.365], [8.139, 4.166, 15.906], [1.656, 4.098, 19.878], [7.101, 4.129, 19.927], [9.774, 9.519, 17.78], [2.962, 3.662, 14.559], [1.889, 0.428, 16.558], [7.878, 0.37, 14.745], [5.223, 5.04, 15.671], [6.616, 4.654, 16.663], [10.483, 6.044, 13.165], [2.889, 5.268, 13.732], [9.864, 8.948, 11.779], [3.26, 1.422, 16.175], [7.082, 9.422, 17.967], [9.988, 0.781, 17.717], [6.413, 9.649, 15.163], [4.932, 6.877, 14.726]]}, "structure_after_r2SCAN": {"cell_angstrom": [10.5, 10.5, 29.0], "elements": "O O O Si O Si O Si O O O Si Si O Si O Si O O Si O O O Si Si O O O Si Si O Si O Si O Si O Si O Si O O Si O Si O O O O Si O O O O O O O O O O Si O Si O Si O O O O O Si O Hf Hf O Hf O O O O O O Hf O Hf Hf O Hf O Hf O O O O O Hf Hf Hf O O Hf O Hf O O O O Hf Hf O O O Hf O O O Hf O O Hf O O O Hf O O O O O O Hf O Hf O O O Hf O O Hf O O Hf O O O O O O O O O Al O O Al Al Al Al O O Al Sc Sc", "tags": "11101001101000111110100100000011100101010110010010110101001111001000111022211212212212111122111211121212112121212212112221222121211121221212122111111111111111111111", "positions_angstrom": [[2.435, 6.384, 10.298], [5.706, 1.979, 11.705], [4.618, 0.234, 10.069], [3.048, 6.274, 8.725], [5.546, 5.874, 10.191], [3.704, 4.766, 6.26], [3.866, 1.414, 7.77], [5.121, 0.486, 11.585], [0.446, 0.502, 15.519], [5.513, 8.206, 5.645], [8.369, 8.364, 12.117], [8.765, 9.824, 6.578], [5.03, 0.634, 8.587], [2.208, 0.648, 5.821], [3.491, 9.448, 13.379], [6.244, 9.894, 12.052], [5.641, 7.213, 9.254], [10.545, 10.134, 12.839], [8.905, 1.699, 9.911], [8.962, 6.721, 6.769], [6.09, 7.174, 12.447], [8.94, 5.704, 8.049], [10.147, 10.12, 5.733], [2.071, 7.768, 11.129], [7.987, 1.631, 8.564], [7.657, 6.452, 5.798], [0.04, 3.918, 9.206], [5.44, 9.821, 7.695], [5.764, 9.775, 6.088], [8.961, 4.293, 8.845], [3.838, 0.284, 12.518], [6.86, 8.438, 11.667], [0.97, 1.202, 9.719], [3.611, 1.467, 6.17], [2.461, 5.691, 5.657], [5.469, 5.77, 11.798], [8.666, 0.412, 7.767], [1.476, 3.346, 14.11], [1.766, 6.825, 7.904], [0.841, 10.051, 9.436], [6.324, 6.992, 7.842], [8.237, 4.298, 10.305], [6.426, 2.978, 12.752], [6.371, 1.542, 8.637], [6.106, 6.777, 6.237], [1.34, 1.876, 13.471], [8.414, 3.063, 7.915], [5.112, 5.533, 5.834], [1.954, 9.104, 10.206], [1.471, 6.856, 6.294], [6.508, 8.279, 10.089], [1.363, 4.759, 13.131], [4.819, 0.511, 5.493], [6.286, 4.501, 12.278], [8.879, 8.308, 7.174], [8.049, 2.848, 12.69], [3.632, 4.993, 7.88], [3.628, 3.132, 5.847], [9.986, 9.491, 10.081], [0.555, 3.56, 15.375], [0.87, 0.376, 13.953], [4.061, 5.637, 12.496], [1.202, 9.896, 6.24], [1.726, 8.403, 5.76], [8.933, 3.897, 11.764], [1.096, 9.805, 7.844], [4.09, 7.516, 8.923], [7.354, 10.024, 5.761], [9.204, 5.279, 12.474], [10.311, 3.02, 11.539], [10.412, 2.404, 10.044], [10.402, 6.494, 6.027], [4.449, 9.455, 22.818], [9.706, 9.45, 22.83], [5.596, 0.702, 23.252], [3.112, 9.578, 19.112], [9.633, 4.244, 18.36], [0.67, 2.45, 21.434], [4.977, 9.28, 18.474], [5.921, 5.954, 21.433], [5.592, 4.205, 23.247], [7.079, 5.834, 17.745], [4.445, 5.951, 22.818], [8.452, 2.45, 21.247], [5.935, 0.511, 18.054], [1.787, 0.702, 21.716], [6.272, 3.043, 16.968], [2.862, 5.67, 18.649], [8.767, 1.809, 17.107], [8.592, 5.921, 19.108], [0.673, 9.452, 21.435], [8.447, 5.954, 21.247], [4.165, 1.133, 18.706], [4.465, 6.646, 18.167], [2.198, 9.433, 17.302], [1.782, 7.701, 21.712], [4.426, 3.112, 15.942], [2.586, 2.367, 18.917], [7.312, 7.699, 19.565], [3.156, 0.707, 23.191], [0.589, 7.87, 17.86], [0.349, 7.696, 23.245], [8.616, 2.614, 19.112], [5.592, 7.702, 23.249], [9.446, 6.721, 17.337], [7.19, 0.896, 19.536], [8.41, 0.702, 23.209], [6.135, 7.645, 17.869], [4.446, 2.451, 22.82], [9.73, 0.869, 19.189], [3.195, 5.948, 21.229], [3.094, 8.247, 12.316], [1.783, 4.2, 21.713], [3.201, 9.463, 21.23], [4.778, 9.035, 14.248], [5.927, 9.455, 21.439], [7.643, 2.075, 15.455], [1.921, 0.571, 19.692], [3.152, 4.203, 23.186], [9.704, 2.448, 22.83], [0.667, 5.949, 21.43], [6.342, 7.787, 15.869], [8.407, 7.703, 23.204], [7.037, 4.203, 21.729], [0.349, 4.199, 23.248], [6.103, 0.75, 16.084], [3.199, 2.45, 21.229], [0.607, 7.467, 11.938], [3.153, 7.704, 23.181], [9.901, 7.81, 19.478], [8.732, 9.508, 19.147], [1.424, 6.02, 17.35], [9.701, 5.948, 22.829], [3.5, 3.827, 17.626], [8.406, 4.201, 23.203], [8.456, 9.46, 21.248], [10.09, 5.111, 16.264], [0.353, 0.699, 23.25], [2.103, 7.729, 19.384], [7.041, 0.703, 21.733], [1.35, 1.614, 17.496], [5.926, 2.452, 21.44], [7.036, 7.703, 21.73], [2.238, 9.955, 14.309], [3.139, 6.683, 14.797], [10.387, 6.355, 14.78], [5.956, 2.686, 14.257], [8.285, 4.223, 15.684], [1.923, 4.14, 19.631], [7.447, 4.174, 19.682], [10.02, 9.55, 17.512], [3.064, 3.722, 14.447], [2.139, 0.417, 16.292], [8.077, 0.416, 14.547], [5.385, 5.073, 15.48], [6.779, 4.708, 16.48], [10.57, 6.072, 13.104], [2.938, 5.368, 13.752], [9.933, 8.963, 11.735], [3.486, 1.415, 15.9], [7.339, 9.488, 17.637], [10.247, 0.817, 17.356], [6.69, 9.659, 15.116], [5.018, 6.927, 14.633]]}, "run_times": ["melt and quench of 2 cells with the learned potential PET-MAD, 64 runs (164 atoms): 2,439 to 7,395 s each on 4 vCPUs (AMD EPYC, Intel Xeon).", "r²SCAN relaxation, 128 runs (164 atoms): 96 to 941 s each on 16 vCPUs (AMD EPYC, Intel Xeon).", "HSE06 single point, 4 runs (164 atoms): 360 to 808 s each on 16 vCPUs (AMD EPYC, Intel Xeon)."]}